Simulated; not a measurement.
{"formula": "ZrNi2Si2", "space_group": "I4/mmm", "property": "optical response and colour of a metal", "method": {"name": "r²SCAN", "program": "dft", "known_error": "In our tests on 21 metals, its reflectance near 633 nm missed the measured one by 4 percentage points in the median, but by 19 to 28 in copper, TiN and AuAl₂, and in an earlier test by 38 in VN."}, "notes": ["The spectrum is that of independent particles, without local fields or spin–orbit coupling. The free electrons' damping isn't calculated, but taken as 0.1 eV. The transitions between bands are smeared by 0.1 eV, and their lifetimes, which would smooth peaks and dips, are left out.", "A reflectance is a flat surface's at normal incidence, and the colour is that of its mirror reflection in daylight. They and ε are means over polarisations. The film is free-standing and has that mean ε, and the sunlight is AM1.5G. The sphere is far smaller than the wavelength, and a value for a range is a mean over photon energy.", "The lowest plasmon is taken as the first energy at which ε₁ rises through zero with an ε₂ under 2, or under 5 if that zero is sharp. The strongest peak of energy loss can lie far higher. Over 8 eV ε₁ often grazes zero, so the plasmon can be many eV wide, and another zero could have counted. Its energy hasn't been tested against measurement."], "values": {"unscreened_plasma_energy_of_free_electrons_eV": 5.33, "least_unscreened_plasma_energy_over_polarisations_eV": 4.67, "polarisation_of_plasmon_and_onset": "along c", "lowest_plasmon_eV": 18.6, "interband_onset_eV": null, "reflectance_percent": {"450 nm": 41, "550 nm": 43, "633 nm": 45, "650 nm": 45}, "permittivity_at_633_nm": {"ε1": 4.3, "ε2": 15}, "interband_ε2": {"0.5 eV": 35, "0.75 eV": 23, "1 eV": 17, "1.25 eV": 14, "1.5 eV": 11, "2 eV": 15, "3 eV": 14, "5 eV": 9.2}, "colour_CIELAB": {"L*": 72, "a*": 3, "b*": 2, "C*": 4}, "sunlight_absorbed_by_an_opaque_piece_percent": 46, "daylight_through_a_10_nm_film_percent": 33, "width_of_hyperbolic_range_eV": 0.0, "absorption_of_a_small_sphere_in_water_um2_per_um3": {"400 to 700 nm": 15, "700 to 1350 nm": 8.7}, "mean_interband_ε2_from_800_to_2500_nm": 18}, "structure": {"cell": {"a": 3.752, "c": 9.637}, "sites": [["Zr", "2a", 0, 0, 0], ["Ni", "4d", 0, 0.5, 0.25], ["Si", "4e", 0, 0, 0.3792]], "relaxed_in": "r²SCAN", "starting_structure": "a measured one from the Crystallography Open Database"}, "ground_state": {"method": "r²SCAN", "program": "dft", "energy_above_hull_meV_per_atom": 0, "magnetic_order": "none"}, "notes_on_the_results": {"notes": ["The free electrons' plasma energy is 5.33 eV (4.7 across c and 6.5 along c). The plasmon is given for light polarised along c, where the crystal conducts best. That polarisation's ε₁ first rises through zero at 1.88 eV, but with an ε₂ of 9.6 that is too damped to count as a plasmon. The lowest zero that is sharp, or has little loss, is the plasmon at 18.60 eV.", "Up to 8 eV, the mean ε₂ of the transitions between bands has local peaks of 15 at 2.0 eV and 12 at 5.5 eV. For light polarised along c, the ε₂ of the transitions between bands is already over 1 at 0.3 eV, the lowest energy that is looked at, so no onset is given. A clear window, in which it stays under 1 just above the plasmon, is looked for only where the plasmon lies under 5 eV.", "At 633 nm, depending on the polarisation, it reflects 47% across c and 42% along c, a contrast of 5 points.", "Between 0.5 and 5 eV, a small sphere of it in water absorbs with its most prominent peak at 1.61 eV, where its cross-section for each volume is 15 μm² per μm³ and ε is −4.5 + 7.4i for the polarisation that absorbs most. By 5 eV that cross-section has risen further, to 40. The sphere's plasmon needs ε₁ near −3.5 and a small ε₂.", "From 1.49 eV to 1.88 eV, ε₁ is negative for one polarisation and positive for another, and that is the widest of several such stretches. But to count as hyperbolic it has to be larger in size than ε₂ in both, and no such range is 0.05 eV wide. Within that stretch it comes nearest at 1.67 eV, where ε is 4.9 + 13i across c and −3.0 + 7.8i along c."]}, "run_times": {"this_property": ["r²SCAN single point with independent-particle optics (5 atoms, 864 k-points, 37 empty bands): 3.8 min on 4 vCPUs (AMD EPYC)."]}}